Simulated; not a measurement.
{"formula": "C14H14Cl2N4O4", "space_group": "P2_1/c", "property": "refractive index and optical absorption", "method": {"name": "r²SCAN+rVV10 by independent particles, moved to HSE06's gap, without excitons, local fields, phonons or spin–orbit coupling", "program": "dft", "known_error": "In our tests on three crystals of molecules or rare-gas atoms the refractive index was 6 to 9% too high, partly because their relaxed cells are denser than the measured ones."}, "notes": ["Local fields, which are strong in a molecule or a molecular ion, would lower the index most along its bonds, and can halve the birefringence, though they hardly changed a carbonate's.", "The onsets rest on HSE06's gap, which is too narrow in such crystals, and leave out excitons, which lower a real edge and so take back much of that error, or reverse it. In our two tests, that gap lay 0.3 and 0.4 eV above the measured edge of absorption.", "Coordinates of k are in the reciprocal axes of the conventional cell.", "The remaining notes are on the crystal's structure and ground state.", "In a crystal of molecules, the gap in r²SCAN+rVV10 was typically 35 to 45% narrower than by G₀W₀ in our tests."], "values": {"refractive_index_at_long_wavelengths": 1.78, "electronic_permittivity": 3.18, "refractive_index_at_589_nm": 1.84, "refractive_index_at_589_nm_by_polarisation": {"at 46° from c": 1.67, "along b": 1.81, "at 32° from a": 2.02}, "birefringence_at_long_wavelengths": 0.322, "birefringence_at_589_nm": 0.356, "abbe_number": 17, "onset_of_direct_absorption_at_1_per_μm_eV": 2.97, "onset_above_band_gap_eV": 0.0, "onset_of_direct_absorption_at_10_per_μm_eV": 4.16, "direct_absorption_at_589_nm_per_μm": 0, "efficiency_of_an_ideal_solar_cell_0.5_μm_thick_by_direct_absorption_percent": 3.3}, "structure": {"cell": {"a": 13.562, "b": 5.033, "c": 11.47, "beta": 104.58}, "sites": [["C", "4e", 0.0357, 0.0754, 0.4857], ["C", "4e", 0.0807, 0.1957, 0.0613], ["C", "4e", 0.227, 0.5819, 0.2485], ["C", "4e", 0.281, 0.1425, 0.805], ["C", "4e", 0.32, 0.5794, 0.1032], ["C", "4e", 0.3547, 0.2532, 0.7576], ["C", "4e", 0.3742, 0.1408, 0.6542], ["H", "4e", 0.0627, 0.0346, 0.4062], ["H", "4e", 0.1096, 0.6607, 0.7403], ["H", "4e", 0.1254, 0.5983, 0.3517], ["H", "4e", 0.1909, 0.5775, 0.5841], ["H", "4e", 0.2628, 0.224, 0.8845], ["H", "4e", 0.3329, 0.6726, 0.0229], ["H", "4e", 0.3975, 0.0749, 0.2992], ["O", "4e", 0.0477, 0.1176, 0.1458], ["O", "4e", 0.1572, 0.0868, 0.0281], ["N", "4e", 0.1545, 0.6991, 0.292], ["N", "4e", 0.2478, 0.6883, 0.1492], ["Cl", "4e", 0.4645, 0.2166, 0.0901]], "relaxed_in": "r²SCAN+rVV10", "starting_structure": "a measured one from the Crystallography Open Database"}, "ground_state": {"method": "r²SCAN+rVV10", "program": "dft", "energy_above_hull_meV_per_atom": 252, "magnetic_order": "none"}, "notes_on_the_results": {"notes": ["Every transition is moved up by 0.86 eV, which makes the least direct gap 2.97 eV, as in HSE06. That is also its band gap.", "The transition across r²SCAN+rVV10's least direct gap, at the zone-boundary point k = (0.5, 0.5, 0), is weak: its Kane energy 2|p|²/m is 0.04 eV, as a mean over polarisations. Several states lie at each end, and the Kane energy is summed over those at one end. The first transition at that point whose mean Kane energy is 1 eV or more lies 1.24 eV higher.", "Some polarisation reaches 1 per μm at 2.97 eV, and each has done so by 4.13 eV. But they don't all reach it at once until 4.48 eV.", "Up to 10 eV, the mean ε₂, smoothed by 0.1 eV, has 5 peaks, of which the lowest in energy and the most prominent are 2.1 at 4.3 eV, 6.1 at 5.3 eV, 1.9 at 6.2 eV and 1.5 at 8.4 eV.", "Sunlight (AM1.5G) offers 2.0 mA/cm² above the band gap of 2.97 eV, of which a film 500 nm thick on a mirror, with no reflection at its front, absorbs 1.4. With only the radiative loss of a perfect absorber with that gap, a film's efficiency would be 3.3%."]}, "run_times": {"this_property": ["HSE06 single point with band energies (76 atoms, 18 k-points, bands at 6 k-points): 40 s on 32 vCPUs (AMD EPYC).", "r²SCAN+rVV10 single point with independent-particle optics (76 atoms, 30 k-points, 311 bands, k·p interpolation between the k-points): 84 s on 16 vCPUs (Intel Xeon).", "r²SCAN+rVV10 single point with independent-particle optics (76 atoms, 30 k-points, 1 k-point for the optics, 98 empty bands): 98 s on 16 vCPUs (Intel Xeon).", "Together these used 70 vCPU-minutes."]}}